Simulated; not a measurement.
{"formula": "TiSb", "space_group": "P2_13", "property": "relaxed structure and formation energy", "method": {"name": "r²SCAN", "program": "dft", "known_error": "On compounds other than oxides and halides in our tests, it missed measured formation enthalpies by 0.06 eV per atom and volumes by 1.6% on average. Its competing phases and elements may have used any of our builds. Put on one zero, their energies agreed within 0.13 meV per atom in nine of ten, but about one magnetic run in fifty ended in another state."}, "notes": ["A learned potential took the relaxation's first steps, and DFT finished it. No distortion of lower symmetry was looked for, except any that an order of spins or orbitals brings, so the crystal may be unstable against one.", "The values with spin–orbit coupling rest on a further run, with no atom moved. All the others leave it out.", "The hull is built from a list of measured and predicted phases of these elements, in the same method. Most of those were relaxed by a learned potential and then loosely by DFT, which in a few left the potential's cell as it was.", "In our tests the cohesive energies of 22 transition metals missed by 0.4 eV per atom on average, and a compound carries its elements' errors in proportion.", "The states at the Fermi level are averaged over about 0.1 eV.", "The formation energy is relative to ω-Ti (lower in r²SCAN than its usual form) and rhombohedral Sb."], "caution": "Some of these results are doubtful; see the notes after them.", "structure": {"cell": {"a": 5.393}, "sites": [["Ti", "4a", 0.109, 0.109, 0.109], ["Sb", "4a", 0.4079, 0.4079, 0.4079]], "relaxed_in": "r²SCAN", "before_relaxation": {"source": "a calculated one from the Open Quantum Materials Database", "space_group": "P2_13", "cell": {"a": 5.401}, "sites": [["Ti", "4a", 0.1087, 0.1087, 0.1087], ["Sb", "4a", 0.4075, 0.4075, 0.4075]]}}, "values": {"formation_energy_eV_per_atom": -0.533, "energy_above_hull_meV_per_atom": 34, "cohesive_energy_eV_per_atom": 4.15, "band_gap_eV": 0.0, "states_at_fermi_level_per_eV_per_atom": 0.53, "unenhanced_sommerfeld_coefficient_mJ_per_K2_per_mol_of_atoms": 1.25, "density_g_per_cm3": 7.18, "volume_Å3_per_atom": 19.6, "magnetic_order": "none", "formation_energy_with_spin_orbit_eV_per_atom": -0.531, "band_gap_with_spin_orbit_eV": 0.0, "states_at_fermi_level_with_spin_orbit_per_eV_per_atom": 0.53, "dimensions_of_bonding": 3, "is_polar": false, "nearest_neighbours_Å": {"Ti–Sb": 2.79}, "neighbours": {"Ti": "7 Sb (1 at 2.79, 3 at 2.82 and 3 at 2.99 Å) and 6 Ti at 3.31 Å", "Sb": "7 Ti (1 at 2.79, 3 at 2.82 and 3 at 2.99 Å) and 6 Sb at 3.34 Å"}, "lowest_mixture_of_other_formulas": [{"formula": "Ti10Sb7", "space_group": "P-31m", "share_of_atoms": 0.654, "formation_energy_eV_per_atom": -0.566, "structure_is_by_analogy": true}, {"formula": "TiSb2", "space_group": "I4/mcm", "share_of_atoms": 0.346, "formation_energy_eV_per_atom": -0.417, "structure_is_from": "the Materials Project"}], "energy_above_that_mixture_meV_per_atom": -19}, "measured": ["Measured on TiSb (P63/mmc): formation enthalpy -126.6 kJ/mol, or -0.6561 eV/atom (powder, 298 K, high-temperature direct synthesis calorimetry).", "Measured on TiSb (P63/mmc): formation enthalpy -140.6 kJ/mol, or -0.7286 eV/atom (combustion calorimetry).", "Measured on TiSb (P63/mmc): formation enthalpy -126.6 kJ/mol (powder, 298 K, high-temperature direct synthesis calorimetry).", "Measured on TiSb (P63/mmc): volume 22.91 Å³/atom (diffraction)."], "notes_on_the_results": {"notes": ["The crystal lies 34 meV per atom above another structure of this formula, a measured one (COD 1531830) in space group P6_3/mmc. That structure has a formation energy of −0.567 eV per atom and 22.1 Å³ per atom, and is listed with 4 atoms in its primitive cell. On its own mesh of k-points, that structure's gap is zero in r²SCAN.", "The relaxed crystal is itself among the listed phases, one built by analogy with a form of HfSb.", "No lower state came from starting with parallel or opposed spins."]}, "run_times": {"relaxation_and_ground_state": ["The learned potential PET-MAD, first guess at the structure, which DFT may not use (8 atoms): 15 s on 4 vCPUs (AMD EPYC).", "r²SCAN single point, 7 runs (8 atoms): from 6 s (256 k-points, light settings) to 13 s (250 k-points, spin-polarised, light settings) on 4 vCPUs (AMD EPYC), summing to 70 s.", "r²SCAN single point, 5 runs (spin-polarised, light settings): from 9 s (8 atoms, 250 k-points) to 18 s (16 atoms, 128 k-points) on 16 vCPUs (AMD EPYC), summing to 74 s.", "r²SCAN relaxation (8 atoms, 250 k-points, 5 steps): 16 s on 4 vCPUs (AMD EPYC).", "r²SCAN single point with band energies (8 atoms, 250 k-points, bands at 98 k-points): 19 s on 4 vCPUs (AMD EPYC).", "r²SCAN single point with density of states (8 atoms, 108 k-points, 864-point k-mesh for the density of states): 12 s on 4 vCPUs (AMD EPYC).", "r²SCAN+SOC single point with density of states (8 atoms, 108 k-points, 864-point k-mesh for the density of states): 16 s on 16 vCPUs (AMD EPYC).", "Together these used 33 vCPU-minutes."]}}